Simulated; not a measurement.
{"molecule": "BeH2", "what": "How beryllium dihydride ionises, takes up an electron and breaks into ions, in the gas", "formula": "H2Be", "about": "Each species is calculated as one molecule in vacuum, in its lowest form found. Molecules are chosen to fill series, and some have never been made.", "series": ["The ions of MH2, in the gas", "The ions of BeX2, in the gas", "Ions by the loss of H from MH2, in the gas", "Ions by the loss of X from BeX2, in the gas"], "method": {"program": "PySCF 2.15.1, with density fitting. Our own code converges most of its orbitals, by direct minimisation, moves the atoms, and does some of its sums in a faster order.", "structures": "Relaxed in ωB97X-D3(BJ) and def2-TZVP (def2-SVP on C and H past 12 atoms), with core potentials beyond Kr, and with diffuse s and p functions for an anion. Differences of its forces gave the harmonic vibrations. Hirshfeld's charges and spins rest on spherical, spin-restricted Hartree–Fock atoms in their ground configurations, with fractional fillings.", "search": "A neutral's shapes, conformers and spins were searched with the learned potential OrbMol-v2, and then with DFT. Each ion was relaxed in its likely spins, first in def2-SVP, from the neutral's structure, from forms that the potential proposed and, with up to 8 atoms, from stretched and bent ones. It's the lowest form that any start reached, even if its bonds changed. Other isomers weren't searched for, and may lie lower.", "energies": "Differences of single points on those structures, with all electrons and scalar relativity (X2C), in x2c-TZVPPall with diffuse s, p and d functions (on H, x2c-TZVPall with a diffuse s). Each electronic state is the lowest found in ωB97X-D3(BJ), and the other methods start from it. Open shells are unrestricted, and so is a singlet where that was found to lower it. The main method is ωB97M-V, whose VV10 term is added after convergence, and B2GP-PLYP is a double hybrid. Each species has the spin that is lowest in ωB97M-V, unless all three other functionals put another lower. PBE0, and r²SCAN more so, tend to spread a hole or an extra electron too widely, which makes such ions too stable. An anion counts only if it holds its electron, in ωB97M-V and at its own structure, since the energy of one that doesn't depends on the basis.", "CCSD(T)": "On BHandHLYP's determinant of the same state, in x2c-QZVPPall with diffuse s to f functions (on H, x2c-TZVPPall with diffuse s and p). The empty orbitals are cut to the natural ones with fillings over about 10⁻⁴, and MP2 adds the rest. The valence is correlated, with the outer core of groups 1 to 12 and the filled d shell of groups 13 and 14. It isn't extrapolated to a complete basis.", "shared_terms": "Every method's value includes the same spin–orbit shift, from two-component X2C with Boettger's screening, in a split-valence basis, with 30% exact and 70% non-collinear Slater exchange, whose spin part is scaled where a transition metal's spin would otherwise change. In tests that scaling itself lowered a state by up to 0.14 eV (2% of an ionisation energy), and which states had it isn't recorded. The shift can also miss much of a degenerate level's lowering, which matters most in small radicals of heavy metals. Adiabatic values and thresholds are for 0 K, with the same unscaled zero-point energies. Vertical ones have none. An affinity is positive where the anion lies below the neutral.", "neutrals_whose_search_was_refined_in_PBE0-D3(BJ)_in_dft": ["BeH2", "BeH"]}, "checks_against_measurements": ["On 58 measured vertical ionisation energies of main-group molecules (all closed-shell, and mostly halides, hydrides and organics), ωB97M-V is off by a mean of 0.14 eV (1.3%), which passes the limit of 3% that was set beforehand, as do its trends. It had no case like this one, so this counts as unchecked.", "On 34 measured adiabatic ionisation energies of main-group molecules (mostly small hydrides, halides and alkyls, and none of Ga, In, Sn or Zn), ωB97M-V is off by a mean of 0.16 eV (1.6%), which passes the limit of 3% that was set beforehand, as do its trends. It had no case like this one, so this counts as unchecked.", "On 16 measured thresholds of dissociative ionisation (of halomethanes, three hydrides and three carbonyls), ωB97M-V is off by a mean of 0.25 eV (2.1%), which passes the limit of 3% that was set beforehand, as do its trends. It had no case like this one, so this counts as unchecked.", "Vertical affinities and the other thresholds have no check of their own."], "check_of_the_search": "120 of these molecules, of up to 25 atoms, were drawn at random and calculated again from other starts, with twice the search. Of 63 main-group ones, 59 kept their ionisation energies and adiabatic affinity within 0.05 eV (about 0.5% of an ionisation energy), and in 1 a value changed by over 0.2 eV or only one search found the ion. Of 57 with a transition metal, 54 kept their ionisation energies and adiabatic affinity within 0.05 eV (about 0.5% of an ionisation energy), and in none a value changed by over 0.2 eV or only one search found the ion.", "check_in_a_second_code": "Psi4 1.11 repeated ωB97M-V's single points for 56 small molecules drawn at random, from its own first guess and with no search for the electronic state. Of 99 adiabatic ionisation energies and affinities, 88 agree within 0.02 eV (about 0.2% of an ionisation energy, or 1% of an affinity), and 9 differ by over 0.1 eV. In 8 of those Psi4's total energies are the higher, as they would be if it stopped in a higher state. The median difference is 0.3 meV. ", "ionisation": {"vertical_ionisation_energy": {"eV": {"ωB97M-V": 11.93, "PBE0-D3(BJ)": 11.77, "r²SCAN-D4": 11.63, "B2GP-PLYP-D3(BJ)": 11.88, "CCSD(T)": 12.05}, "agreement": "They agree on its sign, and span 0.42 eV (4% of ωB97M-V's).", "of_which_eV": {"spin–orbit": 0.0}}, "adiabatic_ionisation_energy": {"the_ion_is": "loosely held pieces", "eV": {"ωB97M-V": 10.49, "PBE0-D3(BJ)": 10.33, "r²SCAN-D4": 10.24, "B2GP-PLYP-D3(BJ)": 10.38, "CCSD(T)": 10.56}, "agreement": "They agree on its sign, and span 0.32 eV (3% of ωB97M-V's).", "of_which_eV": {"zero-point": -0.02, "spin–orbit": 0.0}}, "the_ion's_relaxation_from_the_neutral's_structure_in_ωB97M-V_eV": -1.42, "the_orbital_that_is_emptied_in_ωB97M-V": {"percent_on": {"H 1s": 93, "beyond the free atoms' filled and partly filled shells": 7}, "rms_radius_Å": 1.5, "without_that_electron_it_is_a": "doublet"}, "notes": ["BeH2⁺ has 2 stretched or broken Be–H bonds (1.89, 1.90 Å) and 1 new H–H contact at a bonding distance (0.77 Å). Without the long bonds, its pieces are Be (Hirshfeld charge +0.76) and H2 (Hirshfeld charge +0.24).", "A spectrum is unlikely to show the adiabatic value, since that form is so unlike the neutral, and a barrier may lie between them.", "In the search's def2-SVP, the lowest form with the neutral's bonds is a doublet 1.0 eV higher, which may not be a minimum."]}, "attachment": {"notes": ["At the neutral's structure, BeH2⁻ isn't bound in these calculations, so no vertical affinity is given.", "The lowest form found of BeH2⁻ doesn't hold its electron in ωB97M-V."]}, "breaking": {"a_threshold_is": "The least energy that an electron has to bring, for two parts at rest in their lowest forms. An ion can appear later than that, since no barrier or rate of breaking is calculated, and attachment happens only at the molecule's resonances, which aren't calculated either. A negative threshold means that the step gives out energy. To break a bond into neutrals or an ion pair, an electron usually has to excite the molecule first, which can take several eV more than the energy given. Only the breaks that are listed were calculated, and another, such as one within a ligand or the loss of H2 or HX, may need less.", "breaks": [{"parts": [{"species": "BeH", "name": "beryllium monohydride", "spins": {"BeH": "doublet"}, "notes": ["Its ions weren't calculated here."]}, {"species": "H", "name": "hydrogen atom", "spins": {"H": "doublet", "H⁺": "singlet", "H⁻": "singlet"}, "in_ωB97M-V_eV": {"adiabatic ionisation energy": 13.45, "adiabatic electron affinity": 0.76}}], "thresholds": [{"bond dissociation energy at 0 K": "BeH2 → BeH + H", "eV": {"ωB97M-V": 4.11, "PBE0-D3(BJ)": 3.76, "r²SCAN-D4": 3.77, "B2GP-PLYP-D3(BJ)": 3.87, "CCSD(T)": 3.99}, "agreement": "They agree on its sign, and span 0.35 eV (9% of ωB97M-V's).", "of_which_eV": {"zero-point": -0.23, "spin–orbit": 0.0}}, {"dissociative ionisation": "e⁻ + BeH2 → BeH + H⁺ + 2 e⁻", "eV": {"ωB97M-V": 17.57, "PBE0-D3(BJ)": 17.4, "r²SCAN-D4": 17.37, "B2GP-PLYP-D3(BJ)": 17.45, "CCSD(T)": 17.59}, "agreement": "They agree on its sign, and span 0.22 eV (1% of ωB97M-V's).", "of_which_eV": {"zero-point": -0.23, "spin–orbit": 0.0}, "dissociation_energy_of_BeH2⁺_into_these_in_ωB97M-V_eV": 7.08}, {"dissociative attachment": "e⁻ + BeH2 → BeH + H⁻", "eV": {"ωB97M-V": 3.35, "PBE0-D3(BJ)": 3.18, "r²SCAN-D4": 3.09, "B2GP-PLYP-D3(BJ)": 3.36, "CCSD(T)": 3.27}, "agreement": "They agree on its sign, and span 0.27 eV (8% of ωB97M-V's).", "of_which_eV": {"zero-point": -0.23, "spin–orbit": 0.0}}]}], "notes": ["Some or all of the channels that give an ion of BeH are missing here, and they may need much less than those given."]}, "structures": [{"species": "BeH2", "spin": "singlet", "in_ωB97X-D3(BJ)": {"parts": [{"part": "Be", "count": 1, "Hirshfeld_charge_e": 0.34}, {"part": "H", "count": 2, "distances_Å": {"Be–H": 1.338}, "Hirshfeld_charge_e": -0.17}], "angles_degrees": {"H–Be–H": [180]}, "zero_point_energy_eV": 0.353, "harmonic_wavenumbers_cm⁻¹": "717 717 2022 2235", "atoms_Å": "Be 0.000 0.000 0.000; H 1.248 -0.128 0.466; H -1.247 0.128 -0.466"}}, {"species": "BeH2⁺", "spin": "doublet", "⟨S²⟩_in_ωB97M-V": 0.75, "starts_relaxed": {"by the learned potential": 16, "by DFT": 8}, "in_ωB97X-D3(BJ)": {"parts": [{"part": "Be", "count": 1, "Hirshfeld_charge_e": 0.76, "Hirshfeld_spin": 0.92}, {"part": "H", "count": 2, "distances_Å": {"Be–H": 1.894}, "Hirshfeld_charge_e": 0.12, "Hirshfeld_spin": 0.04}], "angles_degrees": {"H–Be–H": [23]}, "zero_point_energy_eV": 0.337, "harmonic_wavenumbers_cm⁻¹": "639 714 4078", "atoms_Å": "Be 0.000 0.000 0.000; H 1.532 0.598 0.940; H 1.776 -0.076 0.662"}}], "run_times": ["ωB97X-D3(BJ) relaxations of a neutral species, with its vibrations, and its single points in four functionals and with spin–orbit coupling, and its ions at that structure, its Hartree–Fock orbitals and its dipole in small fields, in PySCF, 2 runs (1 to 3 atoms): 6 to 22 s each on 4 vCPUs (AMD EPYC).", "CCSD(T) in a quadruple-zeta basis, in PySCF, 6 runs (1 to 3 atoms): 4 to 8 s each on 4 vCPUs (AMD EPYC).", "search over the ions' shapes, conformers and spins, with the learned potential OrbMol-v2 (3 atoms): 23 s on 4 vCPUs (AMD EPYC).", "ωB97X-D3(BJ) relaxations of a cation, with its vibrations, and its single points in four functionals and with spin–orbit coupling, in PySCF, 2 runs (1 to 3 atoms): 4 to 26 s each on 4 vCPUs (AMD EPYC).", "ωB97X-D3(BJ) relaxations of an anion, in PySCF (3 atoms): 29 s on 4 vCPUs (AMD EPYC).", "ωB97X-D3(BJ) relaxations of a neutral species, with its vibrations, and its single points in four functionals and with spin–orbit coupling, in PySCF (2 atoms): 18 s on 4 vCPUs (AMD EPYC).", "ωB97X-D3(BJ) relaxations of an anion, with its vibrations, and its single points in four functionals and with spin–orbit coupling, in PySCF (1 atoms): 4 s on 4 vCPUs (AMD EPYC)."]}